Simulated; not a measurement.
{"formula": "Bi6O8S", "space_group": "R-3", "property": "Seebeck coefficient against doping and temperature", "of": {"carriers": "electrons"}, "method": {"name": "Boltzmann equation at a constant relaxation time, on HSE06's bands with spin–orbit coupling, as our own script fitted them to its levels and r²SCAN's", "program": "The DFT code and BoltzTraP2 26.3.1"}, "notes": ["BoltzTraP2 interpolated the bands from 205 k-points that symmetry leaves distinct, and misses further points near the edges by about 1 meV.", "Each mass is that of one parabolic band with as many electrons and the same conductivity or Seebeck coefficient.", "The values without an axis are for grains of all orientations side by side.", "While one sign of carrier conducts, the coefficient depends on how the relaxation time changes with energy, and not on its length. The second set of values has scattering in proportion to the density of states, which in doped crystals missed measurements by more, nearly always falling short, and sometimes had the wrong sign.", "The highest power factor is sought among the dopings of 10¹⁷ to 10²¹ per cm³ that give the coefficient the carriers' own sign, and leave the Fermi level within 0.5 eV of the gap.", "Doping only moves the Fermi level in the static crystal's bands, which is crude at 10²¹ per cm³. Phonon drag and polarons are left out, and whether the crystal can be so doped or so heated isn't calculated.", "The remaining notes are on the crystal's structure and ground state.", "With spin–orbit coupling a gap in r²SCAN is usually too narrow, so it needn't be nearer the real one than the gap without."], "caution": "Some of these results are doubtful; see the notes after them.", "structure": {"cell": {"a": 6.885, "c": 20.487}, "sites": [["Bi", "18f", 0.0004, 0.3203, 0.428], ["O", "6c", 0, 0, 0.404], ["O", "18f", 0.0529, 0.6417, 0.8002], ["S", "3a", 0, 0, 0]], "relaxed_in": "r²SCAN", "starting_structure": "a calculated one from the Alexandria database"}, "values": {"net_doping_per_cm3": [1e+18, 1e+19, 1e+20, 1e+21], "seebeck_coefficient_microvolt_per_K": {"300 K": [-511, -315, -138, -33], "600 K": [-602, -405, -214, -62], "900 K": [-653, -455, -260, -86]}, "seebeck_coefficient_with_scattering_by_density_of_states_microvolt_per_K": {"300 K": [-455, -261, -94, 6], "600 K": [-543, -346, -158, -7], "900 K": [-593, -395, -201, -28]}, "seebeck_coefficient_by_axis_microvolt_per_K": {"a": {"300 K": [-510, -314, -138, -33], "600 K": [-602, -405, -214, -63], "900 K": [-654, -456, -261, -88]}, "c": {"300 K": [-511, -315, -138, -33], "600 K": [-602, -405, -214, -60], "900 K": [-652, -454, -259, -82]}}, "conductivity_over_relaxation_time_1e18_per_ohm_m_s": {"300 K": [0.051, 0.5, 4.8, 33], "600 K": [0.045, 0.45, 4.3, 30], "900 K": [0.037, 0.37, 3.6, 25]}, "conductivity_over_relaxation_time_by_axis_1e18_per_ohm_m_s": {"a": {"300 K": [0.048, 0.47, 4.5, 31], "600 K": [0.042, 0.42, 4.0, 28], "900 K": [0.035, 0.35, 3.4, 24]}, "c": {"300 K": [0.057, 0.56, 5.4, 37], "600 K": [0.05, 0.5, 4.8, 33], "900 K": [0.042, 0.42, 4.0, 28]}}, "fermi_level_above_the_conduction_band_bottom_eV": {"300 K": [-0.09, -0.03, 0.06, 0.25], "600 K": [-0.24, -0.12, 0.02, 0.24], "900 K": [-0.41, -0.23, -0.04, 0.21]}, "conductivity_mass_in_electron_masses": {"300 K": [0.56, 0.56, 0.59, 0.85], "600 K": [0.63, 0.63, 0.66, 0.95], "900 K": [0.76, 0.76, 0.79, 1.1]}, "seebeck_mass_in_electron_masses": {"300 K": [1.1, 1.1, 1.2, 1.1], "600 K": [1.2, 1.2, 1.2, 1.1], "900 K": [1.1, 1.1, 1.1, 1.0]}, "highest_power_factor_over_relaxation_time_1e10_W_per_m_K2_s": {"300 K": 9.1, "600 K": 22, "900 K": 30}, "doping_at_that_power_factor_per_cm3": {"300 K": 1e+20, "600 K": 2e+20, "900 K": 3e+20}, "seebeck_coefficient_at_that_power_factor_microvolt_per_K": {"300 K": -135, "600 K": -157, "900 K": -175}, "gap_of_these_bands_eV": 2.65}, "ground_state": {"method": "r²SCAN", "program": "dft", "energy_above_hull_meV_per_atom": 26, "magnetic_order": "none"}, "notes_on_the_results": {"notes": ["The bands are r²SCAN's, corrected by a fit to HSE06's own levels at 34 k-points. Near the edges the fit misses a point that is left out of it by about 4 meV, on average.", "The bands have a gap of 2.65 eV, against a gap of 2.15 eV in r²SCAN with spin–orbit coupling.", "Within 0.3 eV of their bottom, the conduction bands have minima at the zone-boundary point k = (0.5, 0, 0.5) (3 valleys). Here k is in the reciprocal axes of the conventional cell. Valleys with a barrier of under 15 meV between them count as one.", "The remaining notes are on the crystal's structure and ground state.", "The crystal's relaxation moved far from the starting structure.", "Without spin–orbit coupling, a wide gap in r²SCAN of an oxide of Bi is typically within about 10% of the measured edge of absorption."], "on_the_method": {"known_error": "In our only tests with gaps over 1 eV in r²SCAN, on three oxides and TiCoSb, whose gaps reach 2.2 eV, it fell short of all 14 measured coefficients, typically by a third."}}, "run_times": {"this_property": ["r²SCAN+SOC single point with band energies, 5 runs (15 atoms, 50 k-points): from 17 s (bands at 4 k-points) to 38 s (bands at 89 k-points) on 16 vCPUs (AMD EPYC), summing to 2.2 min.", "Gaussian-process model of a hybrid's correction to the bands, 3 runs: 1 s each on 4 vCPUs (AMD EPYC), summing to 3 s.", "HSE06+SOC single point with band energies, 2 runs (15 atoms, 16 k-points, light settings): 3.4 min (bands at 18 k-points) and 3.8 min (bands at 12 k-points) on 16 vCPUs (AMD EPYC).", "BoltzTraP2, band interpolation and Boltzmann transport (15 atoms, 8 bands, 205 irreducible k-points): 4 s on 4 vCPUs (AMD EPYC).", "BoltzTraP2, band interpolation and search for valleys (15 atoms, 8 bands, 205 irreducible k-points): 2 s on 4 vCPUs (AMD EPYC).", "Together these used 2.5 vCPU-hours."]}}